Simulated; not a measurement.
{"formula": "YAu3F12", "space_group": "R-3c", "property": "relaxed structure and formation energy", "method": {"name": "r²SCAN", "program": "our DFT code", "known_error": "On oxides and halides in our tests, it missed measured formation enthalpies by 0.07 eV per atom and volumes by 1% on average. Its competing phases and elements may have used any of our builds. Put on one zero, their energies agreed within 0.13 meV per atom in nine of ten, but about one magnetic run in fifty ended in another state."}, "notes": ["A learned potential took the relaxation's first steps, and DFT finished it. No distortion of lower symmetry was looked for, except any that an order of spins or orbitals brings, so the crystal may be unstable against one.", "The values with spin–orbit coupling rest on a further run, with no atom moved. All the others leave it out. In our tests on six compounds, our DFT code and VASP differed by 0.01 eV per atom on average in the coupling's effect on the formation energy.", "The hull is built from a list of measured and predicted phases of these elements, in the same method. Most of those were relaxed by a learned potential and then loosely by DFT, which in a few left the potential's cell as it was.", "In our tests the cohesive energies of 22 transition metals missed by 0.4 eV per atom on average, and a compound carries its elements' errors in proportion.", "A label such as F1 counts that element's sites, in the structure's order.", "The formation energy is relative to hcp Y (ferromagnetic in r²SCAN, unlike the real metal; the moments lower that metal by about 40 meV per Y atom), fcc Au and F₂ molecules.", "Our list of phases has no other structure of this formula, so none was compared.", "In our tests on compounds of Rh, Ir, Pd, Pt or Au with oxygen or a halogen, the gap in r²SCAN was typically 30 to 50% narrower than HSE06's, which may itself be too wide.", "With spin–orbit coupling a gap in r²SCAN is usually too narrow, so it needn't be nearer the real one than the gap without."], "caution": "Some of these results are doubtful; see the notes after them.", "structure": {"cell": {"a": 10.261, "c": 16.02}, "sites": [["Y", "6a", 0, 0, 0.25], ["Au", "18e", 0.4143, 0, 0.25], ["F", "18e", 0.2239, 0, 0.25], ["F", "18e", 0.5998, 0, 0.25], ["F", "36f", 0.0138, 0.1593, 0.8563]], "relaxed_in": "r²SCAN", "before_relaxation": {"source": "a guess, made by putting other elements into another crystal's structure, and relaxing or resizing it with learned potentials", "space_group": "R-3c", "cell": {"a": 10.289, "c": 15.936}, "sites": [["Y", "6a", 0, 0, 0.25], ["Au", "18e", 0.4147, 0, 0.25], ["F", "18e", 0.2248, 0, 0.25], ["F", "18e", 0.5995, 0, 0.25], ["F", "36f", 0.0128, 0.1589, 0.8557]]}}, "values": {"formation_energy_eV_per_atom": -1.997, "energy_above_hull_meV_per_atom": 3, "cohesive_energy_eV_per_atom": 3.56, "band_gap_eV": 2.61, "gap_is_direct": true, "least_direct_gap_eV": 2.61, "density_g_per_cm3": 6.19, "volume_Å3_per_atom": 15.22, "magnetic_order": "none", "formation_energy_with_spin_orbit_eV_per_atom": -2.02, "band_gap_with_spin_orbit_eV": 2.5, "least_direct_gap_with_spin_orbit_eV": 2.5, "dimensions_of_bonding": 3, "is_polar": false, "nearest_neighbours_Å": {"Au–F": 1.9, "Y–F": 2.3}, "neighbours": {"Y": "9 F (3 at 2.30 and 6 at 2.32 Å) [YF₉ tricapped trigonal prism]", "Au": "4 F (1 at 1.90, 2 at 1.93 and 1 at 1.95 Å) [AuF₄ square]", "F1": "1 Au at 1.95 Å and 1 Y at 2.30 Å", "F2": "1 Au at 1.90 Å", "F3": "1 Au at 1.93 Å and 1 Y at 2.32 Å"}, "lowest_mixture_of_other_formulas": [{"formula": "Y2Au5F21", "space_group": "P2/c", "share_of_atoms": 0.875, "formation_energy_eV_per_atom": -2.121, "structure_is_from": "the Materials Project"}, {"formula": "AuF3", "space_group": "P6_122", "share_of_atoms": 0.125, "formation_energy_eV_per_atom": -1.152, "structure_is_from": "the Materials Project"}], "energy_above_that_mixture_meV_per_atom": 3}, "notes_on_the_results": {"notes": ["Through its 9 F, Y shares corners with 9 Au. Through its 4 F, Au shares corners with 3 Y.", "The relaxed crystal is itself among the listed phases, one built by analogy with a form of LaAu₃F₁₂.", "No moments survive from a start with parallel spins.", "The band gap is direct, at Γ.", "Its band edges weren't searched for again with spin–orbit coupling, so its gap with that may be too wide."]}, "run_times": {"relaxation_and_ground_state": ["The learned potential PET-MAD, first guess at the structure, which DFT may not use (32 atoms): 11 s on 4 vCPUs (Intel Xeon).", "Our DFT code, r²SCAN single point, 2 runs (32 atoms, 3×3×3 k-mesh): 10 s and 21 s (spin-polarised) on 4 vCPUs (AMD EPYC).", "Our DFT code, r²SCAN single point (32 atoms, 108 k-points): 11 s on 16 vCPUs (AMD EPYC).", "Our DFT code, r²SCAN relaxation (32 atoms, 3×3×3 k-mesh, 5 steps): 12 s on 16 vCPUs (AMD EPYC).", "Our DFT code, r²SCAN single point with band energies, 2 runs (32 atoms, 3×3×3 k-mesh): 8 s (bands at 14 k-points) and 13 s (bands at 29 k-points) on 16 vCPUs (AMD EPYC).", "Our DFT code, r²SCAN+SOC single point with band energies (32 atoms, 3×3×3 k-mesh, bands at 9 k-points): 26 s on 16 vCPUs (AMD EPYC).", "Together these used 21 vCPU-minutes."]}}